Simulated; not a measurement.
{"subject": "Diffusion of Li along the coincidence interface of Rh(111) with Ti-terminated TiN(111)", "series": ["Solutes and the host's own atoms diffusing along the coincidence interface of Rh(111) with Ti-terminated TiN(111), in which the moving element changes", "Diffusion of Li along interfaces of Rh (fcc), in which the liner or cap changes"], "method": "Plane-wave PAW r²SCAN, at a cutoff of 510 eV, with no spin–orbit coupling, zero-point energy, tunnelling or entropy. The periodic cell has 187 sites and one defect, 10.7 Å from its images. Its size is fixed, as are the atoms at its second interface, 13.2 Å away through the Rh and 9.4 Å on the other side. The perfect crystal's cell has 108 sites, and meshes that are about as dense. A learned potential proposed the defect's forms and the hops between them, some of several atoms at once, from 4.5 Å into the Rh, where heights are negative, to 1.0 Å beyond the interface. The guest wasn't tried on the sites of the TiN or inside that, where it may lie lower. An optimiser of ours then relaxed on r²SCAN's forces the forms that might be lowest, and the forms and saddles of the lowest routes, aiming at 0.03 eV/Å, on 4 k-points and with a Gaussian smearing of 0.25 eV. Those runs had no spin. It passed by those of the host's hops that the potential, corrected by the case's DFT results, put about 0.3 eV or more under their route's top. Hops in which atoms pass from site to site in a ring round the cell were left out. Each relaxed hop was traced from end to end, in steps that move no atom by more than about 1 Å, so a short one may have no points but its ends and its top. No frequencies were calculated. Each energy is a single point on 25 k-points, with a search for lower electronic states, extrapolated from a smearing of 0.15 eV. There the program solves a few k-points and interpolates to the rest, and the search's trials take a coarser mesh. The other methods are such single points on r²SCAN's deciding structures, on 25 k-points, scaled to their own volume of Rh: PBEsol (480 eV, lengths × 0.9943) and RPBE (480 eV, lengths × 1.0142). Lengths, charges and moments are r²SCAN's. A route is a chain of hops that carries Li on without end, at least partly along the named direction, and its migration barrier is its highest point over that defect's lowest form. A guest and its vacancy or extra atom travel together, within about half the cell's width, so routes on which they part are left out. Each activation energy counts from the lowest state in its own cell, so where the interface binds the mover it can have a higher one than the crystal and still carry more. An activation energy adds the cost of forming that defect from the lowest state of Li in the same cell, with the host's atoms taken from or given to the perfect crystal.", "known_errors": "In random cases without a gap, a second search, twice as hard and on another potential, changed the easiest direction's value by 0.03 eV on average (2% of the mean value), and by over 0.1 eV in 4 of 32, and the other direction's by 0.02 eV on average (1% of the mean value), and by over 0.1 eV in 3 of 32. In tests, mostly of metals' grain boundaries, a new search in a cell of about twice the area changed the easiest direction's value by 0.15 eV on average (8% of the mean value), and by over 0.1 eV in 7 of 12, and the other direction's by 0.13 eV on average (6% of the mean value), and by over 0.1 eV in 3 of 11. One ordered boundary or interface at 0 K isn't a real one, which is more disordered and has many routes.", "lab_check": "This sort missed its lab check, of activation energies along wires' interfaces. Differences between liners or caps were off by 0.39 eV, or 128% of their measured size. Real liners and caps are often amorphous, and ours are crystals.", "clean_interface": {"method": "r²SCAN", "surface_cells_of_wire_and_partner": [16, 13], "angle_between_their_shortest_lattice_vectors_deg": 13.9, "wire_strain_percent": 0, "partner_principal_strains_percent": [-0.4, -0.4], "wire_thickness_A": 13.2, "partner_thickness_A": 9.4, "wire_atoms_in_a_full_layer": 16, "wire_atoms_added_at_the_interface": 0, "wires_outer_layers": [{"atoms": 16, "spacing_from_the_partners_first_layer_A": 2.15}], "pairs_across_the_interface": {"Rh-N": {"shortest_A": 3.32}, "Rh-Ti": {"shortest_A": 2.34, "within_3.62_A": {"pairs_per_nm2": 54.0, "mean_A": 2.91}}}, "work_of_separation_J_m2": 5.56, "work_of_parting_one_layer_within_the_wire_J_m2": 3.4, "found_by": "learned potentials' searches over translations and the number of the wire's atoms, with the lowest forms relaxed in r²SCAN. The orientation and termination were chosen, and the interface was kept sharp."}, "doubts": ["Some of these results are doubtful; see the notes after them."], "in_the_perfect_crystal": [{"defect": "Li on a site", "searched": {"PET-MAD": {"starts": 5, "forms": 1}, "r²SCAN": {"forms": 1}}, "forms": [{"form": "A", "Li": {"neighbours_A": {"Rh": [2.67, 2.67, 2.67, 2.67, 2.67, 2.67, 2.67, 2.67, 2.67, 2.68, 2.68, 2.68]}, "next_atom_beyond_those_A": 3.78, "Voronoi_volume_A3": 13.5, "from_the_nearest_Rh_site_A": 0.0, "Bader_charge_e": 0.85}, "over_the_lowest_form_eV": {"r²SCAN": 0.0}}], "lowest_form_over_the_lowest_state_of_Li_here_eV": {"r²SCAN": 0.0, "PBEsol": 0.0, "RPBE": 0.0}}, {"defect": "Li in place of Rh, with one Rh vacancy", "searched": {"PET-MAD": {"starts": 20, "forms": 5, "paths": 13}, "r²SCAN": {"forms": 4, "paths": 2, "further_tops_looked_at": 1}}, "forms": [{"form": "A", "Li": {"neighbours_A": {"Rh": [2.67, 2.68, 2.68, 2.68, 2.68, 2.68, 2.68, 2.68, 2.68, 2.68, 2.68, 2.68]}, "next_atom_beyond_those_A": 3.78, "Voronoi_volume_A3": 13.6, "from_the_nearest_Rh_site_A": 0.0, "Bader_charge_e": 0.85}, "emptiest_Rh_site_before_it_was_emptied": {"neighbours_A": {"Rh": [2.69, 2.69, 2.69, 2.69, 2.69, 2.69, 2.69, 2.69, 2.69, 2.69, 2.69, 2.69]}, "next_atom_beyond_those_A": 3.8, "Voronoi_volume_A3": 13.7}, "nearest_atom_to_that_site_now_A": 2.64, "Li_to_that_A": 7.11, "over_the_lowest_form_eV": {"r²SCAN": 0.0}}, {"form": "B", "Li": {"neighbours_A": {"Rh": [2.66, 2.66, 2.66, 2.66, 2.68, 2.68, 2.69, 2.69, 2.69, 2.69, 2.69, 2.73]}, "next_atom_beyond_those_A": 3.76, "Voronoi_volume_A3": 13.6, "from_the_nearest_Rh_site_A": 0.04, "Bader_charge_e": 0.85}, "emptiest_Rh_site_before_it_was_emptied": {"neighbours_A": {"Rh": [2.69, 2.69, 2.69, 2.69, 2.69, 2.69, 2.69, 2.69, 2.69, 2.69, 2.69, 2.69]}, "next_atom_beyond_those_A": 3.8, "Voronoi_volume_A3": 13.7}, "nearest_atom_to_that_site_now_A": 2.64, "Li_to_that_A": 5.34, "over_the_lowest_form_eV": {"r²SCAN": 0.0}}, {"form": "C", "Li": {"neighbours_A": {"Rh": [2.66, 2.66, 2.67, 2.68, 2.68, 2.68, 2.68, 2.68, 2.68, 2.68, 2.7, 2.7]}, "next_atom_beyond_those_A": 3.78, "Voronoi_volume_A3": 13.6, "from_the_nearest_Rh_site_A": 0.0, "Bader_charge_e": 0.85}, "emptiest_Rh_site_before_it_was_emptied": {"neighbours_A": {"Rh": [2.69, 2.69, 2.69, 2.69, 2.69, 2.69, 2.69, 2.69, 2.69, 2.69, 2.69, 2.69]}, "next_atom_beyond_those_A": 3.8, "Voronoi_volume_A3": 13.7}, "nearest_atom_to_that_site_now_A": 2.64, "Li_to_that_A": 4.65, "over_the_lowest_form_eV": {"r²SCAN": 0.03}}, {"form": "D", "Li": {"neighbours_A": {"Rh": [2.64, 2.64, 2.64, 2.64, 2.66, 2.66, 2.72, 2.72, 2.72, 2.72, 2.76]}, "next_atom_beyond_those_A": 3.68, "Voronoi_volume_A3": 14.8, "from_the_nearest_Rh_site_A": 0.09, "Bader_charge_e": 0.85}, "emptiest_Rh_site_before_it_was_emptied": {"neighbours_A": {"Rh": [2.69, 2.69, 2.69, 2.69, 2.69, 2.69, 2.69, 2.69, 2.69, 2.69, 2.69, 2.69]}, "next_atom_beyond_those_A": 3.8, "Voronoi_volume_A3": 13.7}, "nearest_atom_to_that_site_now_A": 2.59, "Li_to_that_A": 2.59, "over_the_lowest_form_eV": {"r²SCAN": 0.1}}], "lowest_form_over_the_lowest_state_of_Li_here_eV": {"r²SCAN": 1.79, "PBEsol": 2.03, "RPBE": 1.68}, "main_hops": [{"hop": 1, "between_forms": ["D", "D"], "atoms_that_move_A": [["Li", 2.5]], "Li_at_the_top": {"neighbours_A": {"Rh": [2.4, 2.4, 2.41, 2.41]}, "next_atom_beyond_those_A": 2.93, "Voronoi_volume_A3": 16.8, "Bader_charge_e": 0.85}, "top_over_its_two_ends_eV": {"r²SCAN": [0.45, 0.45]}, "top_over_the_lowest_form_eV": {"r²SCAN": 0.55}}, {"hop": 2, "between_forms": ["D", "D"], "atoms_that_move_A": [["Rh", 2.66]], "Rh_at_the_top": {"neighbours_A": {"Li": [2.35], "Rh": [2.42, 2.48, 2.58, 2.74, 2.75]}, "next_atom_beyond_those_A": 3.11, "Voronoi_volume_A3": 17.1, "Bader_charge_e": -0.04}, "top_over_its_two_ends_eV": {"r²SCAN": [1.57, 1.57]}, "top_over_the_lowest_form_eV": {"r²SCAN": 1.68}}], "lowest_route_in_any_direction": {"hops_in_a_repeat": 4, "repeat_A": 2.69, "highest_hop": 2, "migration_barrier_eV": {"r²SCAN": 1.68, "PBEsol": 1.75, "RPBE": 1.55}}}, {"defect": "Li as an interstitial, or on a site beside an interstitial Rh atom", "searched": {"PET-MAD": {"starts": 41, "forms": 3, "paths": 27}, "r²SCAN": {"forms": 1, "paths": 1}}, "forms": [{"form": "A", "Li": {"neighbours_A": {"Rh": [2.11, 2.11, 2.11, 2.11, 2.11, 2.11]}, "next_atom_beyond_those_A": 3.28, "Voronoi_volume_A3": 9.4, "from_the_nearest_Rh_site_A": 1.9, "Bader_charge_e": 0.77}, "over_the_lowest_form_eV": {"r²SCAN": 0.0}}], "lowest_form_over_the_lowest_state_of_Li_here_eV": {"r²SCAN": 3.1, "PBEsol": 3.23, "RPBE": 3.03}, "main_hops": [{"hop": 1, "between_forms": ["A", "A"], "atoms_that_move_A": [["Li", 2.69]], "Li_at_the_top": {"neighbours_A": {"Rh": [1.86, 1.86]}, "next_atom_beyond_those_A": 2.37, "Voronoi_volume_A3": 10.0, "Bader_charge_e": 0.78}, "top_over_its_two_ends_eV": {"r²SCAN": [1.66, 1.66]}, "top_over_the_lowest_form_eV": {"r²SCAN": 1.66}}], "lowest_route_in_any_direction": {"hops_in_a_repeat": 1, "repeat_A": 2.69, "highest_hop": 1, "migration_barrier_eV": {"r²SCAN": 1.66, "PBEsol": 1.69, "RPBE": 1.52}}}], "at_the_interface": [{"defect": "Li on a site", "searched": {"PET-MAD": {"starts": 28, "forms": 12}, "r²SCAN": {"forms": 5}}, "forms": [{"form": "A", "Li": {"height_A": -3.33, "neighbours_A": {"Rh": [2.57, 2.63, 2.64, 2.68, 2.68, 2.69, 2.71, 2.71, 2.72, 2.74, 2.74, 2.8]}, "next_atom_beyond_those_A": 3.74, "Voronoi_volume_A3": 13.8, "from_the_nearest_Rh_site_A": 0.03, "Bader_charge_e": 0.85}, "over_the_lowest_form_eV": {"r²SCAN": 0.0}}, {"form": "B", "Li": {"height_A": -3.4, "neighbours_A": {"Rh": [2.62, 2.62, 2.62, 2.64, 2.64, 2.64, 2.7, 2.7, 2.7, 2.73, 2.73, 2.73]}, "next_atom_beyond_those_A": 3.75, "Voronoi_volume_A3": 13.5, "from_the_nearest_Rh_site_A": 0.02, "Bader_charge_e": 0.84}, "over_the_lowest_form_eV": {"r²SCAN": 0.01}}, {"form": "C", "Li": {"height_A": -3.33, "neighbours_A": {"Rh": [2.65, 2.66, 2.68, 2.68, 2.68, 2.68, 2.69, 2.7, 2.71, 2.71, 2.72, 2.75]}, "next_atom_beyond_those_A": 3.69, "Voronoi_volume_A3": 13.8, "from_the_nearest_Rh_site_A": 0.04, "Bader_charge_e": 0.85}, "over_the_lowest_form_eV": {"r²SCAN": 0.03}}], "lowest_form_over_the_lowest_state_of_Li_here_eV": {"r²SCAN": 0.0, "PBEsol": 0.0, "RPBE": 0.0}}, {"defect": "Li in place of Rh, with one Rh vacancy", "searched": {"PET-MAD": {"starts": 292, "forms": 283, "paths": 641}, "r²SCAN": {"forms": 45, "paths": 20, "further_tops_looked_at": 38}}, "forms": [{"form": "A", "Li": {"height_A": -3.31, "neighbours_A": {"Rh": [2.61, 2.64, 2.65, 2.67, 2.68, 2.69, 2.7, 2.71, 2.71, 2.72, 2.76, 2.81]}, "next_atom_beyond_those_A": 3.74, "Voronoi_volume_A3": 13.8, "from_the_nearest_Rh_site_A": 0.07, "Bader_charge_e": 0.85}, "emptiest_Rh_site_before_it_was_emptied": {"height_A": -1.18, "neighbours_A": {"Ti": [2.34], "Rh": [2.65, 2.65, 2.65, 2.66, 2.68, 2.69, 2.7, 2.71, 2.73]}, "next_atom_beyond_those_A": 3.4, "Voronoi_volume_A3": 14.0}, "nearest_atom_to_that_site_now_A": 2.14, "Li_to_that_A": 4.58, "over_the_lowest_form_eV": {"r²SCAN": 0.0}}, {"form": "B", "Li": {"height_A": -3.27, "neighbours_A": {"Rh": [2.65, 2.68, 2.68, 2.68, 2.69, 2.69, 2.7, 2.7, 2.71, 2.72, 2.74, 2.77]}, "next_atom_beyond_those_A": 3.77, "Voronoi_volume_A3": 13.9, "from_the_nearest_Rh_site_A": 0.09, "Bader_charge_e": 0.85}, "emptiest_Rh_site_before_it_was_emptied": {"height_A": -1.18, "neighbours_A": {"Ti": [2.34], "Rh": [2.65, 2.65, 2.65, 2.66, 2.68, 2.69, 2.7, 2.71, 2.73]}, "next_atom_beyond_those_A": 3.4, "Voronoi_volume_A3": 14.0}, "nearest_atom_to_that_site_now_A": 2.13, "Li_to_that_A": 5.85, "over_the_lowest_form_eV": {"r²SCAN": 0.0}}, {"form": "C", "Li": {"height_A": -3.27, "neighbours_A": {"Rh": [2.66, 2.66, 2.67, 2.69, 2.7, 2.7, 2.7, 2.72, 2.73, 2.74, 2.74, 2.79]}, "next_atom_beyond_those_A": 3.73, "Voronoi_volume_A3": 14.0, "from_the_nearest_Rh_site_A": 0.12, "Bader_charge_e": 0.85}, "emptiest_Rh_site_before_it_was_emptied": {"height_A": -1.18, "neighbours_A": {"Ti": [2.34], "Rh": [2.65, 2.65, 2.65, 2.66, 2.68, 2.69, 2.7, 2.71, 2.73]}, "next_atom_beyond_those_A": 3.4, "Voronoi_volume_A3": 14.0}, "nearest_atom_to_that_site_now_A": 2.13, "Li_to_that_A": 5.77, "over_the_lowest_form_eV": {"r²SCAN": 0.02}}, {"form": "D", "Li": {"height_A": -3.35, "neighbours_A": {"Rh": [2.59, 2.62, 2.65, 2.67, 2.68, 2.69, 2.7, 2.71, 2.73, 2.75, 2.77]}, "next_atom_beyond_those_A": 3.69, "Voronoi_volume_A3": 14.7, "from_the_nearest_Rh_site_A": 0.02, "Bader_charge_e": 0.85}, "emptiest_Rh_site_before_it_was_emptied": {"height_A": -3.35, "neighbours_A": {"Rh": [2.65, 2.65, 2.66, 2.68, 2.68, 2.68, 2.69, 2.7, 2.71, 2.71, 2.76, 2.79]}, "next_atom_beyond_those_A": 3.76, "Voronoi_volume_A3": 13.9}, "nearest_atom_to_that_site_now_A": 2.49, "Li_to_that_A": 2.68, "over_the_lowest_form_eV": {"r²SCAN": 0.24}}, {"form": "E", "Li": {"height_A": -3.35, "neighbours_A": {"Rh": [2.54, 2.64, 2.65, 2.65, 2.69, 2.71, 2.71, 2.72, 2.74, 2.75, 2.83]}, "next_atom_beyond_those_A": 3.74, "Voronoi_volume_A3": 14.9, "from_the_nearest_Rh_site_A": 0.09, "Bader_charge_e": 0.85}, "emptiest_Rh_site_before_it_was_emptied": {"height_A": -3.34, "neighbours_A": {"Rh": [2.66, 2.67, 2.67, 2.68, 2.69, 2.69, 2.69, 2.7, 2.71, 2.72, 2.73, 2.74]}, "next_atom_beyond_those_A": 3.73, "Voronoi_volume_A3": 13.9}, "nearest_atom_to_that_site_now_A": 2.59, "Li_to_that_A": 2.6, "over_the_lowest_form_eV": {"r²SCAN": 0.28}}, {"form": "F", "Li": {"height_A": -3.27, "neighbours_A": {"Rh": [2.67, 2.68, 2.68, 2.68, 2.68, 2.69, 2.69, 2.7, 2.71, 2.73, 2.73, 2.78]}, "next_atom_beyond_those_A": 3.78, "Voronoi_volume_A3": 13.9, "from_the_nearest_Rh_site_A": 0.13, "Bader_charge_e": 0.85}, "emptiest_Rh_site_before_it_was_emptied": {"height_A": -1.07, "neighbours_A": {"Ti": [2.37, 3.02, 3.06], "Rh": [2.62, 2.66, 2.67, 2.71, 2.73, 2.73, 2.73, 2.74, 2.79]}, "next_atom_beyond_those_A": 3.62, "Voronoi_volume_A3": 14.1}, "nearest_atom_to_that_site_now_A": 2.21, "Li_to_that_A": 5.8, "over_the_lowest_form_eV": {"r²SCAN": 0.49}}, {"form": "G", "Li": {"height_A": -3.27, "neighbours_A": {"Rh": [2.66, 2.67, 2.67, 2.67, 2.68, 2.69, 2.69, 2.7, 2.71, 2.72, 2.74, 2.81]}, "next_atom_beyond_those_A": 3.73, "Voronoi_volume_A3": 13.9, "from_the_nearest_Rh_site_A": 0.06, "Bader_charge_e": 0.85}, "emptiest_Rh_site_before_it_was_emptied": {"height_A": -1.02, "neighbours_A": {"Ti": [2.6, 2.61, 2.97], "Rh": [2.62, 2.65, 2.65, 2.67, 2.71, 2.76, 2.77, 2.79, 2.8]}, "next_atom_beyond_those_A": 3.53, "Voronoi_volume_A3": 14.1}, "nearest_atom_to_that_site_now_A": 2.49, "Li_to_that_A": 4.64, "over_the_lowest_form_eV": {"r²SCAN": 0.79}}], "lowest_form_over_the_lowest_state_of_Li_here_eV": {"r²SCAN": 1.39, "PBEsol": 1.48, "RPBE": 1.31}, "main_hops": [{"hop": 1, "between_forms": ["D", "E"], "atoms_that_move_A": [["Li", 2.59]], "Li_at_the_top": {"height_A": -3.33, "neighbours_A": {"Rh": [2.4, 2.41, 2.46, 2.46]}, "next_atom_beyond_those_A": 2.9, "Voronoi_volume_A3": 17.1, "Bader_charge_e": 0.85}, "top_over_its_two_ends_eV": {"r²SCAN": [0.47, 0.43]}, "top_over_the_lowest_form_eV": {"r²SCAN": 0.71}}, {"hop": 2, "between_forms": ["one that isn't listed", "one that isn't listed"], "atoms_that_move_A": [["Rh", 2.58]], "Rh_at_the_top": {"height_A": -0.92, "neighbours_A": {"Ti": [2.42, 2.67, 2.75], "Rh": [2.52, 2.6, 2.63, 2.99, 3.08]}, "next_atom_beyond_those_A": 3.38, "Voronoi_volume_A3": 17.3, "Bader_charge_e": -0.7}, "top_over_the_lowest_form_eV": {"r²SCAN": 1.75}}, {"hop": 3, "between_forms": ["F", "G"], "atoms_that_move_A": [["Rh", 2.59]], "Rh_at_the_top": {"height_A": -0.87, "neighbours_A": {"Ti": [2.43, 2.53, 2.73], "Rh": [2.5, 2.54, 2.62]}, "next_atom_beyond_those_A": 3.1, "Voronoi_volume_A3": 17.0, "Bader_charge_e": -0.67}, "top_over_its_two_ends_eV": {"r²SCAN": [1.29, 0.99]}, "top_over_the_lowest_form_eV": {"r²SCAN": 1.79}}, {"hop": 4, "between_forms": ["one that isn't listed", "one that isn't listed"], "atoms_that_move_A": [["Rh", 2.52]], "Rh_at_the_top": {"height_A": -0.92, "neighbours_A": {"Ti": [2.43, 2.64, 2.82], "Rh": [2.53, 2.6, 2.65, 3.01], "Li": [3.0]}, "next_atom_beyond_those_A": 3.28, "Voronoi_volume_A3": 17.4, "Bader_charge_e": -0.73}, "top_over_the_lowest_form_eV": {"r²SCAN": 1.79}}, {"hop": 5, "between_forms": ["one that isn't listed", "one that isn't listed"], "atoms_that_move_A": [["Rh", 2.78]], "Rh_at_the_top": {"height_A": -3.37, "neighbours_A": {"Rh": [2.42, 2.48, 2.57, 2.65, 2.74, 2.86, 2.91], "Li": [2.47]}, "next_atom_beyond_those_A": 3.45, "Voronoi_volume_A3": 16.8, "Bader_charge_e": -0.06}, "top_over_the_lowest_form_eV": {"r²SCAN": 1.81}}], "lowest_route_along_[-101]": {"hops_in_a_repeat": 33, "repeat_A": {"[-101]": 10.75, "[1-21]": 0.0}, "highest_hop": 5, "migration_barrier_eV": {"r²SCAN": 1.81, "PBEsol": 2.01, "RPBE": 1.66}}, "lowest_route_along_[1-21]": {"hops_in_a_repeat": 33, "repeat_A": {"[-101]": 5.37, "[1-21]": 9.31}, "highest_hop": 5, "migration_barrier_eV": {"r²SCAN": 1.81, "PBEsol": 2.01, "RPBE": 1.66}}}, {"defect": "Li as an interstitial, or on a site beside an interstitial Rh atom", "searched": {"PET-MAD": {"starts": 256, "forms": 40, "paths": 264}, "r²SCAN": {"forms": 6, "paths": 6, "further_tops_looked_at": 6}}, "forms": [{"form": "A", "Li": {"height_A": -2.14, "neighbours_A": {"Rh": [2.12, 2.13, 2.13, 2.15, 2.16, 2.19]}, "next_atom_beyond_those_A": 3.12, "Voronoi_volume_A3": 9.9, "from_the_nearest_Rh_site_A": 1.82, "Bader_charge_e": 0.78}, "over_the_lowest_form_eV": {"r²SCAN": 0.0}}, {"form": "B", "Li": {"height_A": -2.15, "neighbours_A": {"Rh": [2.06, 2.14, 2.14, 2.17, 2.2, 2.2]}, "next_atom_beyond_those_A": 2.97, "Voronoi_volume_A3": 9.9, "from_the_nearest_Rh_site_A": 1.78, "Bader_charge_e": 0.78}, "over_the_lowest_form_eV": {"r²SCAN": 0.01}}, {"form": "C", "Li": {"height_A": -2.17, "neighbours_A": {"Rh": [2.1, 2.12, 2.12, 2.15, 2.17, 2.21]}, "next_atom_beyond_those_A": 3.02, "Voronoi_volume_A3": 9.8, "from_the_nearest_Rh_site_A": 1.84, "Bader_charge_e": 0.78}, "over_the_lowest_form_eV": {"r²SCAN": 0.06}}, {"form": "D", "Li": {"height_A": -2.18, "neighbours_A": {"Rh": [2.13, 2.13, 2.13, 2.15, 2.15, 2.15]}, "next_atom_beyond_those_A": 3.28, "Voronoi_volume_A3": 9.8, "from_the_nearest_Rh_site_A": 1.92, "Bader_charge_e": 0.78}, "over_the_lowest_form_eV": {"r²SCAN": 0.06}}], "lowest_form_over_the_lowest_state_of_Li_here_eV": {"r²SCAN": 2.74, "PBEsol": 2.84, "RPBE": 2.62}, "main_hops": [{"hop": 1, "between_forms": ["A", "one that isn't listed"], "atoms_that_move_A": [["Li", 2.52]], "Li_at_the_top": {"height_A": -2.13, "neighbours_A": {"Rh": [1.92, 1.93]}, "next_atom_beyond_those_A": 2.34, "Voronoi_volume_A3": 10.4, "Bader_charge_e": 0.79}, "top_over_the_lowest_form_eV": {"r²SCAN": 0.97}}, {"hop": 2, "between_forms": ["C", "one that isn't listed"], "atoms_that_move_A": [["Li", 2.84]], "Li_at_the_top": {"height_A": -2.15, "neighbours_A": {"Rh": [1.93, 1.94]}, "next_atom_beyond_those_A": 2.27, "Voronoi_volume_A3": 10.3, "Bader_charge_e": 0.78}, "top_over_the_lowest_form_eV": {"r²SCAN": 1.05}}, {"hop": 3, "between_forms": ["D", "B"], "atoms_that_move_A": [["Li", 2.76]], "Li_at_the_top": {"height_A": -2.1, "neighbours_A": {"Rh": [1.92, 1.92, 2.35, 2.35, 2.4, 2.41]}, "next_atom_beyond_those_A": 2.96, "Voronoi_volume_A3": 10.5, "Bader_charge_e": 0.79}, "top_over_its_two_ends_eV": {"r²SCAN": [1.0, 1.06]}, "top_over_the_lowest_form_eV": {"r²SCAN": 1.06}}], "lowest_route_along_[-101]": {"hops_in_a_repeat": 7, "repeat_A": {"[-101]": 5.37, "[1-21]": 9.31}, "highest_hop": 3, "migration_barrier_eV": {"r²SCAN": 1.06, "PBEsol": 1.07, "RPBE": 0.96}}, "lowest_route_along_[1-21]": {"hops_in_a_repeat": 7, "repeat_A": {"[-101]": 5.37, "[1-21]": 9.31}, "highest_hop": 3, "migration_barrier_eV": {"r²SCAN": 1.06, "PBEsol": 1.07, "RPBE": 0.96}}}], "result": {"in the perfect crystal": {"carried_in_r²SCAN_by": "Li in place of Rh, with one Rh vacancy", "activation_energy_eV": {"r²SCAN": 3.46, "PBEsol": 3.79, "RPBE": 3.23}}, "along [-101]": {"carried_in_r²SCAN_by": "Li in place of Rh, with one Rh vacancy", "activation_energy_eV": {"r²SCAN": 3.2, "PBEsol": 3.5, "RPBE": 2.98}}, "along [1-21]": {"carried_in_r²SCAN_by": "Li in place of Rh, with one Rh vacancy", "activation_energy_eV": {"r²SCAN": 3.2, "PBEsol": 3.5, "RPBE": 2.98}}, "segregation_energy_eV_negative_if_bound": {"r²SCAN": -0.13, "PBEsol": -0.15, "RPBE": -0.14}, "easiest_top_over_the_lowest_state_in_the_perfect_crystal_eV": {"r²SCAN": 3.07, "PBEsol": 3.34, "RPBE": 2.84}, "easiest_direction_less_the_perfect_crystal_eV": {"r²SCAN": -0.26, "PBEsol": -0.29, "RPBE": -0.25}, "agreement": "The methods agree on the sign. In r²SCAN, PBEsol and RPBE the activation energy is lower along the interface. They span 0.04 eV, or 14% of the largest.", "with_the_segregation_energy_counted": {"about": "That difference plus the segregation energy is the change in the activation energy of the flux of Li, while it's dilute and in equilibrium with the perfect crystal. A strongly bound one soon fills its sites, and then gains less.", "easiest_direction_less_the_perfect_crystal_eV": {"r²SCAN": -0.4, "PBEsol": -0.44, "RPBE": -0.39}, "agreement": "The methods agree on the sign. In r²SCAN, PBEsol and RPBE that flux has a lower activation energy along the interface. They span 0.05 eV, or 11% of the largest."}, "log10_rates": {"about": "The common logarithm of (kT/h) exp(−E/kT), per second, with that activation energy as E. The prefactor is assumed, and entropies and correlation are left out, so it may be off by a few powers of ten.", "at_100_C": {"easiest direction": {"r²SCAN": -30.3, "PBEsol": -34.4, "RPBE": -27.4, "spread": 7.0}, "perfect crystal": {"r²SCAN": -33.8, "PBEsol": -38.3, "RPBE": -30.7, "spread": 7.6}}, "at_400_C": {"easiest direction": {"r²SCAN": -10.8, "PBEsol": -13.1, "RPBE": -9.2, "spread": 3.9}, "perfect crystal": {"r²SCAN": -12.8, "PBEsol": -15.2, "RPBE": -11.0, "spread": 4.2}}}}, "structures": {"of": "Li in place of Rh, with one Rh vacancy, at the interface, relaxed in r²SCAN", "cell_A": [[10.7495, 0.0, 0.0], [-5.3747, 9.3093, 0.0], [5.3747, -3.1031, 22.6404]], "interface_at_z_A": 11.32, "symbols": "N N N N N N N N N N N N N Ti Ti Ti Ti Ti Ti Ti Ti Ti Ti Ti Ti Ti Rh Rh Rh Rh Rh Rh Rh Rh Rh Rh Rh Rh Rh Rh Rh Rh Ti Ti Ti Ti Ti Ti Ti Ti Ti Ti Ti Ti Ti N N N N N N N N N N N N N Ti Ti Ti Ti Ti Ti Ti Ti Ti Ti Ti Ti Ti N N N N N N N N N N N N N Ti Ti Ti Ti Ti Ti Ti Ti Ti Ti Ti Ti Ti Rh Rh Rh Rh Rh Rh Rh Rh Rh Rh Rh Rh Rh Rh Rh Rh Rh Rh Rh Rh Rh Rh Rh Rh Rh Rh Rh Rh Rh Rh Rh Rh Rh Rh Rh Rh Rh Rh Rh Rh Rh Rh Rh Rh Rh Rh Rh Rh Rh Rh Rh Rh Rh Rh Rh Rh Rh Rh Rh Rh Rh Rh Rh Rh Rh Rh Rh Rh Rh Rh Rh Rh Rh Rh Rh Rh Rh Rh Li", "lowest_form_A": [[9.93, 3.37, 18.46], [12.0, 1.18, 18.49], [2.04, 4.05, 18.47], [14.06, -0.97, 18.46], [4.16, 1.89, 18.52], [4.92, 4.77, 18.52], [-0.01, 6.21, 18.44], [6.21, -0.24, 18.47], [7.03, 2.67, 18.52], [7.85, 5.52, 18.47], [8.24, -2.38, 18.46], [9.1, 0.5, 18.49], [11.13, -1.67, 18.49], [8.7, 2.19, 19.66], [10.74, 0.0, 19.64], [11.54, 2.84, 19.67], [12.8, -2.11, 19.67], [2.91, 0.68, 19.66], [3.64, 3.53, 19.66], [9.51, 5.06, 19.66], [4.99, -1.45, 19.66], [5.87, 1.4, 19.66], [6.59, 4.39, 19.66], [1.61, 5.72, 19.66], [7.88, -0.72, 19.67], [4.5, 6.45, 19.66], [-0.01, 6.21, 21.76], [3.95, -0.75, 21.79], [2.63, 1.65, 21.8], [1.39, 3.95, 21.79], [2.73, 6.26, 21.79], [6.63, -0.76, 21.79], [5.28, 1.58, 21.92], [4.09, 3.95, 21.92], [5.47, 6.21, 21.8], [9.43, -0.79, 21.76], [8.0, 1.46, 21.8], [6.73, 3.8, 21.92], [8.09, 6.13, 21.79], [12.08, -0.73, 21.76], [10.71, 1.54, 21.76], [9.42, 3.81, 21.79], [7.45, 7.1, 12.38], [9.55, 4.94, 12.4], [4.92, -1.41, 12.2], [0.87, 2.86, 12.39], [1.75, 5.78, 12.36], [7.86, -0.67, 12.4], [2.86, 0.7, 12.37], [3.76, 3.59, 12.39], [4.6, 6.46, 12.38], [10.76, 0.0, 12.41], [5.76, 1.44, 12.39], [6.62, 4.26, 12.4], [8.7, 2.12, 12.39], [-1.63, 6.67, 13.5], [0.47, 4.55, 13.54], [1.23, 7.42, 13.49], [2.51, 2.38, 13.58], [3.34, 5.26, 13.58], [9.51, -1.18, 13.56], [4.54, 0.21, 13.53], [5.38, 3.1, 13.61], [6.2, 5.94, 13.59], [12.41, -0.51, 13.55], [7.44, 0.98, 13.58], [8.28, 3.8, 13.58], [10.37, 1.68, 13.57], [7.86, 5.48, 14.76], [9.94, 3.34, 14.78], [0.02, 6.22, 14.71], [12.01, 1.18, 14.79], [2.08, 4.06, 14.77], [2.9, 6.93, 14.76], [3.32, -0.98, 14.74], [4.14, 1.9, 14.77], [4.96, 4.77, 14.78], [11.16, -1.68, 14.78], [6.19, -0.24, 14.74], [7.04, 2.63, 14.78], [9.1, 0.49, 14.79], [9.52, 5.02, 16.0], [11.59, 2.86, 16.02], [1.65, 5.74, 16.0], [2.9, 0.7, 16.02], [3.73, 3.57, 16.04], [4.54, 6.45, 16.03], [4.96, -1.43, 15.99], [5.79, 1.43, 16.03], [6.62, 4.3, 16.04], [12.82, -2.15, 16.01], [7.85, -0.71, 16.01], [8.69, 2.16, 16.03], [10.75, -0.0, 16.02], [8.27, 3.83, 17.28], [10.34, 1.68, 17.26], [0.42, 4.54, 17.27], [12.4, -0.49, 17.26], [2.48, 2.38, 17.28], [3.29, 5.25, 17.28], [9.09, 6.68, 17.26], [4.55, 0.23, 17.27], [5.37, 3.1, 17.31], [6.18, 5.98, 17.28], [6.61, -1.9, 17.26], [7.45, 0.97, 17.28], [9.5, -1.18, 17.26], [-4.06, 8.58, 1.44], [-0.05, 1.56, 1.44], [-1.41, 3.89, 1.45], [-2.71, 6.26, 1.45], [-1.35, 8.58, 1.45], [2.64, 1.57, 1.42], [1.28, 3.87, 1.45], [-0.02, 6.22, 1.49], [1.36, 8.52, 1.44], [5.36, 1.56, 1.41], [3.99, 3.87, 1.41], [2.68, 6.19, 1.45], [4.02, 8.53, 1.44], [8.04, 1.55, 1.42], [6.68, 3.91, 1.41], [5.36, 6.23, 1.42], [-2.72, 7.8, 3.63], [1.3, 0.8, 3.63], [-0.05, 3.12, 3.65], [-1.4, 5.46, 3.63], [-0.03, 7.78, 3.64], [3.99, 0.81, 3.62], [2.64, 3.12, 3.63], [1.3, 5.43, 3.64], [2.66, 7.76, 3.63], [6.68, 0.79, 3.62], [5.33, 3.12, 3.62], [4.01, 5.44, 3.62], [5.34, 7.78, 3.63], [9.36, 0.79, 3.64], [8.01, 3.12, 3.63], [6.68, 5.45, 3.62], [-1.4, 7.01, 5.81], [2.64, 0.03, 5.82], [1.29, 2.35, 5.84], [-0.05, 4.68, 5.84], [1.29, 6.99, 5.82], [5.33, 0.02, 5.82], [3.97, 2.35, 5.82], [2.63, 4.66, 5.82], [3.97, 7.0, 5.82], [8.01, 0.02, 5.83], [6.67, 2.36, 5.82], [5.31, 4.68, 5.81], [6.65, 7.02, 5.82], [10.69, 0.03, 5.82], [9.36, 2.36, 5.84], [8.0, 4.69, 5.81], [-0.08, 6.27, 8.0], [4.01, -0.74, 8.02], [2.66, 1.56, 8.02], [2.6, 6.19, 7.99], [6.66, -0.78, 8.04], [5.34, 1.58, 8.02], [3.98, 3.88, 8.0], [5.29, 6.21, 8.01], [9.34, -0.78, 8.03], [8.0, 1.59, 8.02], [6.63, 3.92, 8.01], [7.98, 6.27, 7.99], [12.03, -0.72, 8.01], [10.66, 1.58, 8.02], [9.3, 3.94, 8.01], [1.17, 5.37, 10.14], [4.05, 0.77, 10.25], [2.55, 3.1, 10.27], [3.87, 5.39, 10.26], [2.59, 7.68, 10.25], [6.69, 0.75, 10.25], [5.3, 3.12, 10.3], [6.6, 5.53, 10.27], [5.3, 7.81, 10.3], [9.31, 0.75, 10.31], [7.95, 3.2, 10.29], [-1.45, 5.6, 10.17], [-2.73, 7.89, 10.22], [1.24, 0.84, 10.3], [-0.21, 3.12, 10.29], [1.26, 3.86, 8.01]], "top_of_the_easiest_route_A": [[9.93, 3.37, 18.46], [12.0, 1.18, 18.49], [2.04, 4.05, 18.47], [14.06, -0.97, 18.46], [4.16, 1.89, 18.52], [4.92, 4.77, 18.52], [-0.01, 6.21, 18.44], [6.21, -0.24, 18.47], [7.03, 2.67, 18.52], [7.85, 5.52, 18.47], [8.24, -2.38, 18.46], [9.1, 0.5, 18.49], [11.13, -1.67, 18.49], [8.7, 2.19, 19.66], [10.74, 0.0, 19.64], [11.54, 2.84, 19.67], [12.8, -2.11, 19.67], [2.91, 0.68, 19.66], [3.64, 3.53, 19.66], [9.51, 5.06, 19.66], [4.99, -1.45, 19.66], [5.87, 1.4, 19.66], [6.59, 4.39, 19.66], [1.61, 5.72, 19.66], [7.88, -0.72, 19.67], [4.5, 6.45, 19.66], [-0.01, 6.21, 21.76], [3.95, -0.75, 21.79], [2.63, 1.65, 21.8], [1.39, 3.95, 21.79], [2.73, 6.26, 21.79], [6.63, -0.76, 21.79], [5.28, 1.58, 21.92], [4.09, 3.95, 21.92], [5.47, 6.21, 21.8], [9.43, -0.79, 21.76], [8.0, 1.46, 21.8], [6.73, 3.8, 21.92], [8.09, 6.13, 21.79], [12.08, -0.73, 21.76], [10.71, 1.54, 21.76], [9.42, 3.81, 21.79], [7.39, 7.15, 12.4], [9.48, 4.97, 12.29], [4.88, -1.35, 12.35], [0.86, 2.88, 12.41], [1.7, 5.8, 12.3], [7.84, -0.68, 12.4], [2.85, 0.75, 12.39], [3.74, 3.59, 12.4], [4.55, 6.47, 12.39], [10.73, 0.01, 12.42], [5.75, 1.46, 12.41], [6.59, 4.26, 12.4], [8.68, 2.12, 12.41], [-1.67, 6.68, 13.5], [0.41, 4.57, 13.49], [1.2, 7.43, 13.52], [2.49, 2.4, 13.6], [3.29, 5.27, 13.56], [9.48, -1.17, 13.57], [4.52, 0.27, 13.59], [5.36, 3.11, 13.62], [6.17, 5.95, 13.58], [12.39, -0.48, 13.57], [7.42, 0.98, 13.59], [8.27, 3.82, 13.55], [10.35, 1.69, 13.58], [7.84, 5.49, 14.76], [9.92, 3.36, 14.75], [-0.02, 6.22, 14.7], [11.99, 1.2, 14.8], [2.06, 4.08, 14.76], [2.87, 6.94, 14.76], [3.29, -0.95, 14.76], [4.13, 1.92, 14.79], [4.93, 4.78, 14.78], [11.14, -1.67, 14.79], [6.19, -0.22, 14.77], [7.02, 2.64, 14.78], [9.09, 0.5, 14.8], [9.5, 5.03, 16.0], [11.58, 2.88, 16.02], [1.64, 5.74, 16.0], [2.89, 0.71, 16.03], [3.71, 3.59, 16.04], [4.52, 6.45, 16.03], [4.95, -1.43, 16.01], [5.78, 1.44, 16.04], [6.6, 4.31, 16.04], [12.8, -2.15, 16.02], [7.84, -0.7, 16.02], [8.68, 2.17, 16.03], [10.74, 0.01, 16.03], [8.26, 3.84, 17.28], [10.34, 1.69, 17.27], [0.41, 4.54, 17.26], [12.39, -0.48, 17.27], [2.48, 2.38, 17.28], [3.29, 5.26, 17.28], [9.09, 6.68, 17.27], [4.54, 0.24, 17.29], [5.37, 3.11, 17.31], [6.18, 5.98, 17.28], [6.6, -1.9, 17.27], [7.44, 0.97, 17.28], [9.49, -1.18, 17.26], [-4.03, 8.56, 1.44], [-0.02, 1.54, 1.43], [-1.39, 3.87, 1.44], [-2.69, 6.25, 1.44], [-1.33, 8.57, 1.45], [2.67, 1.55, 1.42], [1.3, 3.85, 1.44], [-0.0, 6.2, 1.48], [1.38, 8.51, 1.44], [5.39, 1.54, 1.41], [4.02, 3.85, 1.41], [2.72, 6.17, 1.44], [4.05, 8.52, 1.44], [8.06, 1.53, 1.42], [6.71, 3.88, 1.41], [5.39, 6.2, 1.43], [-2.69, 7.77, 3.61], [1.34, 0.78, 3.64], [-0.01, 3.08, 3.61], [-1.36, 5.42, 3.61], [0.01, 7.75, 3.63], [4.04, 0.78, 3.63], [2.68, 3.09, 3.64], [1.36, 5.42, 3.61], [2.72, 7.74, 3.62], [6.72, 0.76, 3.63], [5.38, 3.08, 3.62], [4.05, 5.4, 3.62], [5.38, 7.75, 3.62], [9.41, 0.76, 3.64], [8.06, 3.08, 3.64], [6.72, 5.41, 3.62], [-1.36, 6.96, 5.79], [2.69, -0.02, 5.82], [1.33, 2.34, 5.89], [0.0, 4.7, 5.69], [1.37, 6.96, 5.8], [5.4, -0.03, 5.82], [4.02, 2.3, 5.83], [2.67, 4.62, 5.83], [4.04, 6.94, 5.81], [8.08, -0.02, 5.83], [6.74, 2.31, 5.84], [5.37, 4.62, 5.82], [6.71, 6.96, 5.8], [10.75, -0.04, 5.82], [9.43, 2.34, 5.88], [8.08, 4.64, 5.84], [4.07, -0.79, 7.98], [2.71, 1.51, 8.02], [2.71, 6.1, 7.96], [6.76, -0.8, 7.99], [5.4, 1.51, 8.02], [4.01, 3.79, 8.01], [5.37, 6.13, 8.01], [9.4, -0.87, 8.02], [8.08, 1.56, 8.04], [6.7, 3.84, 8.01], [8.03, 6.19, 7.95], [12.13, -0.83, 8.02], [10.75, 1.37, 8.06], [10.7, 3.85, 7.95], [1.29, 5.16, 9.94], [0.06, 7.48, 10.14], [4.12, 0.63, 10.27], [2.63, 2.95, 10.28], [3.98, 5.27, 10.27], [2.7, 7.55, 10.26], [6.76, 0.63, 10.29], [5.35, 3.0, 10.3], [6.75, 5.39, 10.26], [5.4, 7.66, 10.31], [9.37, 0.61, 10.32], [8.0, 3.05, 10.29], [-1.31, 5.23, 9.83], [-2.59, 7.67, 10.23], [1.34, 0.66, 10.31], [-0.16, 2.92, 10.35], [0.03, 6.32, 7.85]]}, "notes_on_the_results": {"doubts": ["For Li in place of Rh, with one Rh vacancy, at the interface: the host can rebuild around it into a structure that is 0.70 eV lower in r²SCAN, at the relaxations' settings. That was set aside, so its forms here are only metastable, and a route through rebuilt ones might have a lower top."]}, "run_times": ["search for forms and paths on the learned potential PET-MAD, 29 runs (107 to 188 atoms): 2 to 1,269 s each on 8 vCPUs (AMD EPYC, Intel Xeon).", "search for forms and paths on the learned potential PET-MAD, 2 runs (186 to 188 atoms): 3,368 to 6,528 s each on 16 vCPUs (AMD EPYC).", "force constants on the learned potential PET-MAD, from which DFT's optimiser starts, 27 runs (186 to 188 atoms): 66 to 382 s each on 8 vCPUs (AMD EPYC, Intel Xeon).", "r²SCAN relaxations of forms, paths and saddles in the DFT code, 34 runs (186 to 188 atoms): 17 to 154 s each on one H100.", "r²SCAN single point, with a search for lower electronic states, in the DFT code, 32 runs (107 to 188 atoms): 36 to 138 s each on one H100.", "PBEsol stresses of the perfect crystal, for its lattice, in the DFT code (1 atoms): 6 s on 16 vCPUs (AMD EPYC).", "PBEsol single point, with a search for lower electronic states, in the DFT code, 16 runs (107 to 188 atoms): 22 to 71 s each on one H100.", "RPBE stresses of the perfect crystal, for its lattice, in the DFT code (1 atoms): 5 s on 16 vCPUs (AMD EPYC).", "RPBE single point, with a search for lower electronic states, in the DFT code, 17 runs (107 to 188 atoms): 23 to 77 s each on one H100.", "r²SCAN single point, with a search for lower electronic states, in the DFT code (187 atoms): 116 s on one H200.", "PBEsol single point, with a search for lower electronic states, in the DFT code, 2 runs (108 to 187 atoms): 21 to 75 s each on one H200.", "r²SCAN relaxations of forms, paths and saddles in the DFT code, 8 runs (107 to 109 atoms): 377 to 844 s each on 8 vCPUs (AMD EPYC 9755).", "RPBE single point, with a search for lower electronic states, in the DFT code (108 atoms): 22 s on one H200."]}